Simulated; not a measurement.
{"formula": "Mg3ZnO4", "space_group": "Pmmm", "property": "relaxed structure and formation energy", "method": {"name": "r²SCAN", "program": "dft", "known_error": "On oxides and halides in our tests, it missed measured formation enthalpies by 0.07 eV per atom and volumes by 1% on average. Its competing phases and elements may have used any of our builds. Put on one zero, their energies agreed within 0.13 meV per atom in nine of ten, but about one magnetic run in fifty ended in another state."}, "notes": ["A learned potential took the relaxation's first steps, and DFT finished it. No distortion of lower symmetry was looked for, except any that an order of spins or orbitals brings, so the crystal may be unstable against one.", "The hull is built from a list of measured and predicted phases of these elements, in the same method. Most of those were relaxed by a learned potential and then loosely by DFT, which in a few left the potential's cell as it was.", "A label such as Mg1 counts that element's sites, in the structure's order.", "The formation energy is relative to hcp Mg, hcp Zn and O₂ molecules.", "The gap in r²SCAN is typically 20 to 30% too narrow, by our tests."], "caution": "Some of these results are doubtful; see the notes after them.", "structure": {"cell": {"a": 2.988, "b": 4.219, "c": 5.968}, "sites": [["Mg", "1a", 0, 0, 0], ["Mg", "2t", 0.5, 0.5, 0.2501], ["Zn", "1c", 0, 0, 0.5], ["O", "1e", 0, 0.5, 0], ["O", "1g", 0, 0.5, 0.5], ["O", "2s", 0.5, 0, 0.2447]], "relaxed_in": "r²SCAN", "before_relaxation": {"source": "a calculated one from the Alexandria database", "space_group": "Pmmm", "cell": {"a": 3.029, "b": 4.273, "c": 6.047}, "sites": [["Mg", "1a", 0, 0, 0], ["Mg", "2t", 0.5, 0.5, 0.2499], ["Zn", "1c", 0, 0, 0.5], ["O", "1e", 0, 0.5, 0], ["O", "1g", 0, 0.5, 0.5], ["O", "2s", 0.5, 0, 0.2436]]}}, "values": {"formation_energy_eV_per_atom": -2.615, "energy_above_hull_meV_per_atom": 23, "cohesive_energy_eV_per_atom": 4.86, "band_gap_eV": 3.76, "gap_is_direct": false, "least_direct_gap_eV": 4.3, "density_g_per_cm3": 4.47, "volume_Å3_per_atom": 9.4, "magnetic_order": "none", "dimensions_of_bonding": 3, "is_polar": false, "nearest_neighbours_Å": {"Mg–O": 2.09, "Zn–O": 2.11}, "neighbours": {"Mg1": "6 O (4 at 2.09 and 2 at 2.11 Å) [MgO₆ octahedron]", "Mg2": "6 O at 2.11 Å [MgO₆ octahedron]", "Zn": "6 O (2 at 2.11 and 4 at 2.13 Å) [ZnO₆ octahedron]", "O1": "6 Mg at 2.11 Å", "O2": "2 Zn at 2.11 Å and 4 Mg at 2.11 Å", "O3": "4 Mg (2 at 2.09 and 2 at 2.11 Å) and 2 Zn at 2.13 Å"}, "shortest_distances_of_other_pairs_Å": {"Mg–Mg": 2.98, "Mg–Zn": 2.98, "Zn–Zn": 2.99}, "lowest_mixture_of_other_formulas": [{"formula": "MgO", "space_group": "Fm-3m", "share_of_atoms": 0.75, "formation_energy_eV_per_atom": -2.973, "structure_is_from": "the Materials Project"}, {"formula": "ZnO", "space_group": "P6_3mc", "share_of_atoms": 0.25, "formation_energy_eV_per_atom": -1.636, "structure_is_from": "the Materials Project"}], "energy_above_that_mixture_meV_per_atom": 23}, "notes_on_the_results": {"notes": ["Through its 6 O, Mg1 shares edges with 10 Mg and 2 Zn, and corners with 2 Mg (Mg–O–Mg 180°) and 4 Zn. Through its 6 O, Mg2 shares edges with 8 Mg and 4 Zn, and corners with 6 Mg (Mg–O–Mg 178 to 180°). Through its 6 O, Zn shares edges with 10 Mg and 2 Zn, and corners with 4 Mg and 2 Zn (Zn–O–Zn 180°).", "Another structure of this formula, one from the Materials Project in space group Pm-3m, lies 1 meV per atom below the crystal, which counts as a tie, and has nearly the same volume.", "No moments survive from a start with parallel spins.", "The band gap is indirect, from a point near k = (0.18, 0.5, 0.5) to Γ. The least direct gap lies at Γ. Here k is in the reciprocal axes of the conventional cell."]}, "run_times": {"relaxation_and_ground_state": ["The learned potential PET-MAD, first guess at the structure, which DFT may not use (8 atoms): 14 s on 4 vCPUs (AMD EPYC).", "r²SCAN single point, 2 runs (8 atoms): 4 s (120 k-points, spin-polarised) and 7 s (490 k-points) on 4 vCPUs (AMD EPYC).", "r²SCAN relaxation (8 atoms, 120 k-points, 5 steps): 5 s on 4 vCPUs (AMD EPYC).", "r²SCAN single point with band energies, 2 runs (8 atoms, 120 k-points): 4 s (bands at 11 k-points) and 7 s (bands at 163 k-points) on 4 vCPUs (AMD EPYC).", "Together these used 2.7 vCPU-minutes."]}}